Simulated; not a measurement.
{"formula": "Na3InCl6", "space_group": "P-31c", "property": "relaxed structure and formation energy", "method": {"name": "r²SCAN+rVV10", "program": "dft", "known_error": "On compounds with a large volume per atom in our tests, it missed measured formation enthalpies by 0.06 eV per atom and volumes by 1.7% on average. Its competing phases and elements may have used one too. Put on one zero, their energies agreed within 0.13 meV per atom in nine of ten, but about one magnetic run in fifty ended in another state."}, "notes": ["A learned potential took the relaxation's first steps, and DFT finished it. No distortion of lower symmetry was looked for, except any that an order of spins or orbitals brings, so the crystal may be unstable against one.", "The hull is built from a list of measured and predicted phases of these elements, in the same method. Most of those were relaxed by a learned potential and then loosely by DFT, which in a few left the potential's cell as it was.", "A label such as Na1 counts that element's sites, in the structure's order.", "The formation energy is relative to bcc Na, fcc In and Cl₂ molecules.", "The gap of a halide in r²SCAN+rVV10 is typically 25 to 35% too narrow, by our tests."], "values": {"formation_energy_eV_per_atom": -1.877, "energy_above_hull_meV_per_atom": 0, "cohesive_energy_eV_per_atom": 3.27, "band_gap_eV": 4.55, "gap_is_direct": false, "least_direct_gap_eV": 4.59, "density_g_per_cm3": 2.65, "volume_Å3_per_atom": 24.86, "magnetic_order": "none", "dimensions_of_bonding": 3, "is_polar": false, "nearest_neighbours_Å": {"In–Cl": 2.53, "Na–Cl": 2.73}, "neighbours": {"Na1": "6 Cl at 2.77 Å [NaCl₆ octahedron, angles 79 to 95°]", "Na2": "6 Cl (3 at 2.73 and 3 at 2.88 Å) [NaCl₆ octahedron, angles 75 to 105°]", "In": "6 Cl at 2.53 Å [InCl₆ octahedron, angles 88 to 95°]", "Cl": "1 In at 2.53 Å and 3 Na (1 at 2.73, 1 at 2.77 and 1 at 2.88 Å)"}, "shortest_distances_of_other_pairs_Å": {"Na–In": 3.55}, "lowest_mixture_of_other_formulas": [{"formula": "NaCl", "space_group": "Fm-3m", "share_of_atoms": 0.6, "formation_energy_eV_per_atom": -2.147, "structure_is_from": "the Materials Project"}, {"formula": "InCl3", "space_group": "C2/m", "share_of_atoms": 0.4, "formation_energy_eV_per_atom": -1.461, "structure_is_by_analogy": true}], "energy_above_that_mixture_meV_per_atom": -5}, "structure": {"cell": {"a": 6.825, "c": 12.326}, "sites": [["Na", "2a", 0, 0, 0.25], ["Na", "4f", "1/3", "2/3", 0.5377], ["In", "2c", "1/3", "2/3", 0.25], ["Cl", "12i", 0.0444, 0.3608, 0.1279]], "relaxed_in": "r²SCAN+rVV10", "before_relaxation": {"source": "a calculated one from the Materials Project", "space_group": "P-31c", "cell": {"a": 6.892, "c": 12.395}, "sites": [["Na", "2a", 0, 0, 0.25], ["Na", "4f", "1/3", "2/3", 0.5394], ["In", "2c", "1/3", "2/3", 0.25], ["Cl", "12i", 0.0461, 0.363, 0.1283]]}}, "notes_on_the_results": {"notes": ["Through its 6 Cl, Na1 shares edges with 3 In, and corners with 12 Na (Na–Cl–Na 119 to 139°). Through its 6 Cl, Na2 shares a face with 1 In, edges with 3 Na, and corners with 6 Na (Na–Cl–Na 119 to 139°) and 3 In. Through its 6 Cl, In shares faces with 2 Na, edges with 3 Na, and corners with 6 Na.", "Learned potentials relaxed some other structures of this formula and put them higher, and DFT didn't calculate them. The nearest is in space group Fm-3m, and is estimated to lie about 155 meV per atom higher.", "The relaxed crystal is itself among the listed phases, one from the Materials Project, and the Materials Project or the COD lists a sample in its space group.", "No moments survive from a start with parallel spins.", "The band gap is indirect, from a point near k = (0.67, −0.33, 0.08) to Γ. The least direct gap lies at Γ. Here k is in the reciprocal axes of the conventional cell."]}, "run_times": {"relaxation_and_ground_state": ["r²SCAN+rVV10 single point, 2 runs (20 atoms): 17 s (75 k-points) and 26 s (32 k-points, spin-polarised) on 4 vCPUs (AMD EPYC).", "r²SCAN+rVV10 relaxation (20 atoms, 32 k-points, 5 steps): 11 s on 16 vCPUs (AMD EPYC).", "r²SCAN+rVV10 single point with band energies, 2 runs (20 atoms, 32 k-points): 6 s (bands at 16 k-points) and 7 s (bands at 25 k-points) on 16 vCPUs (AMD EPYC).", "Together these used 9.3 vCPU-minutes."]}}